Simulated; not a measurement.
{"formula": "Ca4Bi2O", "space_group": "P2_1/m", "property": "electric field gradients and quadrupole couplings", "method": {"name": "r²SCAN+rVV10", "program": "dft", "known_error": "In our tests on 74 crystals, 83 quadrupole couplings of various elements lay typically 10% from the measured ones, and within 25% four times in five, though small ones can be far off."}, "notes": ["The gradients are for atoms at rest. Vzz is the tensor's principal value of largest size. A coupling is the size of eQVzz/h, for the isotope's tabulated quadrupole moment Q (Stone, IAEA, INDC(NDS)-0833, 2021, and for Bi arXiv:2503.19488). A site's number counts its element's sites in the structure's order. The gradients are calculated with harder PAW data than usual, which can change the gradients at elements other than Bi by about a tenth.", "Spin–orbit coupling is left out, which can move the gradients at and beside Bi. In our tests it moved some heavy elements' by next to nothing, and Bi's in Bi₂Se₃ by over half.", "The remaining notes are on the crystal's structure and ground state.", "The ground state's two gaps alone don't show whether spin–orbit coupling has inverted the bands.", "Without spin–orbit coupling, the gap in r²SCAN+rVV10 of a compound of Pb, Bi or Po can be far wider than the real one, as it is in PbTe and Bi₂Te₃.", "With spin–orbit coupling a gap in r²SCAN+rVV10 is usually too narrow, unless the bands are inverted, so it needn't be nearer the real one than the gap without."], "caution": "Some of these results are doubtful; see the notes after them.", "values": {"sites": {"Ca1": {"Vzz_1e21_V_per_m2": -4.34, "asymmetry": 0.5, "isotope": "43Ca", "quadrupole_coupling_size_MHz": 4.28, "highest_NQR_line_MHz": 0.894}, "Ca2": {"Vzz_1e21_V_per_m2": -6.51, "asymmetry": 0.0, "isotope": "43Ca", "quadrupole_coupling_size_MHz": 6.42, "highest_NQR_line_MHz": 1.38}, "Ca3": {"Vzz_1e21_V_per_m2": -2.23, "asymmetry": 0.46, "isotope": "43Ca", "quadrupole_coupling_size_MHz": 2.2, "highest_NQR_line_MHz": 0.461}, "Bi1": {"Vzz_1e21_V_per_m2": -27.0, "asymmetry": 0.93, "Vzz_axis": "at 35° to its shortest bond (to Ca)", "isotope": "209Bi", "quadrupole_coupling_size_MHz": 275, "highest_NQR_line_MHz": 42.4}, "Bi2": {"Vzz_1e21_V_per_m2": -14.7, "asymmetry": 0.96, "Vzz_axis": "at 86° to its shortest bond (to Ca)", "isotope": "209Bi", "quadrupole_coupling_size_MHz": 150, "highest_NQR_line_MHz": 23.1}, "O": {"Vzz_1e21_V_per_m2": -0.81, "asymmetry": 0.44, "isotope": "17O", "quadrupole_coupling_size_MHz": 0.504, "highest_NQR_line_MHz": 0.146}}}, "structure": {"cell": {"a": 6.588, "b": 6.947, "c": 9.338, "beta": 110.27}, "sites": [["Ca", "2e", 0.1778, 0.25, 0.0405], ["Ca", "2e", 0.7329, 0.25, 0.6579], ["Ca", "4f", 0.2408, 0.0109, 0.73], ["Bi", "2e", 0.2287, 0.25, 0.4146], ["Bi", "2e", 0.6628, 0.25, 0.9703], ["O", "2e", 0.0762, 0.25, 0.7874]], "relaxed_in": "r²SCAN+rVV10", "starting_structure": "a calculated one from the Alexandria database"}, "ground_state": {"method": "r²SCAN+rVV10", "program": "dft", "energy_above_hull_meV_per_atom": 96, "magnetic_order": "none"}, "notes_on_the_results": {"notes": ["By Löwdin's projections, Bi1's p orbital along the axis of Vzz holds 1.45 electrons, and the two across it 1.41 each on average; Bi2's p orbital along the axis of Vzz holds 1.43 electrons, and the two across it 1.40 each on average. These counts move charge from anions to cations, so they compare only between sites with like neighbours, and to about 0.03 electron. In our tests an imbalance of under 0.2 electron followed the gradient poorly.", "Where the asymmetry is near 1, Vzz's sign and axis say little.", "The remaining notes are on the crystal's structure and ground state.", "The crystal lies 96 meV per atom above another structure of this formula, one from the Materials Project in space group I4/mmm."]}, "run_times": {"this_property": ["r²SCAN+rVV10 single point with electric field gradients (14 atoms, 96 k-points, 800 eV cutoff): 38 s on 16 vCPUs (AMD EPYC).", "r²SCAN+rVV10 single point (14 atoms, 96 k-points): 24 s on 16 vCPUs (AMD EPYC).", "Together these used 17 vCPU-minutes."]}}